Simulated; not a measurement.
{"material": "amorphous SiO₂/largely crystalline HfO₂ with an oxide layer of 50% Ga and 50% Sc, at 3.6×10¹⁴ cations/cm²", "family": "thinner and thicker dipole layers between amorphous silica and largely crystalline hafnia", "design": {"dopant": "Sc", "codopant": "Ga", "share": 50, "cations": 4}, "added_cations_1e14_per_cm2": {"Ga": 1.81, "Sc": 1.81}, "method": "Learned potentials made this structure. NEP89 quenched the two films, and PET-MAD relaxed them, and then, with every mass set to 25 u, melted the middle of the stack at 5000 K, held it at 3200 K for 4.5 ps, cooled it to 1400 K in 9 ps and then to 100 K, and relaxed it. r²SCAN at 500 eV (PAW, Γ point, dipole correction) then relaxed it for up to 12 steps, towards 0.12 eV/Å. Atoms tagged 0 stayed where the potentials put them, and those tagged 2 moved as one body. The undoped stacks' and crystalline oxides' values were calculated beforehand in the DFT code, with the same PAW files. A threshold shift is the vacuum step of a blank, which is the same stack with a layer of HfO₂, less this stack's. The blank's layer has as many cations as this one. What HSE06 adds to the blank is taken from a blank with eight. No cell was tested for whether bonds still join the silica to the hafnia.", "check_against_measurements": "At this dose the method failed its check. With La, Al and Y, mean shifts from the blank were 0.165 V off, where predicting no shift gives 0.166, though the three came out in the measured order. From the stack with no layer, which wasn't the check's zero, they were 0.05 V off. The measured values were interpolated or scaled from other doses, and the other elements and quantities are unchecked at this one. No measured shift was compared for Ga. Measured with Sc alone, in other stacks: −0.05 V for a whole film of its oxide, with fixed charge taken out (Adachi et al., ECS Transactions 11(4), 157, 2007).", "limits": "There is no silicon channel, gate metal or fixed charge, and the layer was put at the interface by hand. The potentials have no explicit long-range electrostatics. PET-MAD's energies favour large dipoles more than r²SCAN's do, so it probably exaggerates differences between layers. The slab's free faces can set its gap. The melt's height is fixed by an assumed volume for each oxide, which the added thickness mostly repeats.", "note": "This is one small glass. Its step scatters from glass to glass by 0.6 to 1.2 V, depending on the layer, so only the mean of many is a prediction. A state's shares are as the DFT code divides it among the atoms, and another division would give other shares.", "zero_of_the_shifts": "The blank only adds HfO₂ to HfO₂, which should shift nothing, yet its vacuum step lies 0.21 ± 0.05 V from that of the stack with no layer, for an unknown cause. So the zero of these shifts is unsure by about that much, and those from the blank were mostly more negative than the measured ones. This layer's mean shift is negative from the blank and positive from the stack with no layer, so the calculation doesn't show which way it moves a threshold.", "threshold_shift_of_all_cells_V": {"mean": -0.055, "standard_error": 0.077, "cells": 127, "mean_from_the_stack_with_no_layer": 0.153}, "r2SCAN": {"vacuum_step_hafnia_less_silica_eV": -2.517, "slab_gap_eV": 3.767, "highest_filled_state_shares": {"O": 0.95, "Si": 0.03, "Hf": 0.0, "Sc": 0.01, "Ga": 0.01}, "lowest_empty_state_shares": {"O": 0.39, "Si": 0.0, "Hf": 0.61, "Sc": 0.0, "Ga": 0.0}, "threshold_shift_V": 0.642, "largest_force_left_eV_per_angstrom": 0.063, "dopants": {"Ga": {"effective_coordination_number": 3.72, "oxygen_bond_angstrom": 1.857, "share_of_its_oxygens_on_Si": 0.57, "share_of_its_oxygens_on_Hf": 0.29}, "Sc": {"effective_coordination_number": 4.82, "oxygen_bond_angstrom": 2.076, "share_of_its_oxygens_on_Si": 0.1, "share_of_its_oxygens_on_Hf": 0.8}}, "Si_O_Si_bridges": 43, "oxygens_on_one_Si": 10, "O_O_bonds": 0}, "structure_from_the_learned_potentials": {"cell_angstrom": [10.5, 10.5, 28.0], "elements": "O Si Si Si O O O Si O O O Si Si O Si O Si Si Si O Si O O Si O O O Si Si O O O O O Si O O Si O O Si O O O O Si O O Si O O O O Si O Si O O O Si Si O O Si O O O O O O O O Hf O O Hf O O O O Hf O O Hf Hf O Hf O O O Hf O Hf O O O O O Hf O Hf O O O Hf O O Hf O O Hf Hf O O Hf O O O O Hf Hf O O O O Hf O Hf O O Hf O O O Hf O O O Hf O Hf O O Hf O Sc O O O O Ga O Ga Sc", "tags": "1110001111100100011011100101100111000101100000110010101100000111001000012121221112122112221111122121211122121111212222112211112222121122222211211111111111", "positions_angstrom": [[5.435, 4.147, 14.42], [3.962, 6.567, 13.622], [6.29, 7.468, 9.486], [1.159, 3.825, 6.277], [6.919, 7.622, 6.293], [6.469, 1.469, 6.514], [9.786, 0.978, 10.167], [0.18, 3.549, 11.74], [9.167, 7.736, 12.81], [8.266, 9.62, 11.121], [5.586, 8.774, 10.14], [8.874, 3.632, 6.602], [10.361, 4.846, 8.778], [4.755, 1.892, 15.426], [3.841, 4.795, 6.081], [1.033, 4.197, 7.864], [7.846, 0.888, 7.192], [8.242, 0.568, 10.328], [4.618, 10.082, 10.27], [4.77, 3.497, 5.682], [5.962, 2.096, 11.466], [10.344, 4.011, 10.183], [4.522, 9.637, 14.48], [8.081, 8.376, 7.176], [1.217, 0.791, 8.514], [9.33, 3.494, 12.651], [1.856, 8.238, 7.694], [3.504, 9.522, 13.215], [0.468, 10.494, 9.677], [8.982, 2.022, 6.896], [10.392, 9.069, 9.146], [5.174, 1.947, 12.865], [6.274, 6.249, 10.579], [8.11, 5.548, 14.779], [2.26, 1.358, 7.411], [3.602, 4.779, 7.68], [3.718, 9.927, 8.904], [8.78, 9.301, 12.627], [2.317, 4.683, 5.488], [7.485, 1.542, 11.362], [4.528, 2.804, 14.111], [7.567, 8.204, 8.736], [1.594, 2.268, 6.262], [10.159, 4.002, 5.651], [4.715, 6.122, 5.759], [6.066, 3.047, 6.565], [4.48, 5.681, 12.335], [5.23, 1.124, 10.321], [0.318, 7.854, 8.17], [0.245, 6.421, 8.944], [1.302, 10.188, 11.025], [8.157, 9.908, 6.635], [2.138, 10.432, 13.451], [4.162, 3.597, 8.622], [1.188, 4.656, 12.304], [5.259, 5.033, 11.069], [7.372, 3.883, 6.041], [3.384, 2.216, 8.223], [7.768, 0.681, 8.777], [3.17, 9.232, 7.528], [5.41, 7.195, 6.769], [4.138, 4.326, 10.072], [6.168, 3.708, 11.316], [0.987, 0.478, 12.424], [5.585, 6.609, 8.284], [2.811, 0.039, 6.635], [3.999, 9.973, 11.743], [9.612, 7.793, 7.049], [8.996, 4.578, 7.925], [4.389, 8.449, 6.837], [5.712, 3.369, 8.137], [3.258, 7.922, 13.07], [4.218, 0.035, 22.083], [1.987, 3.447, 16.789], [5.691, 0.036, 20.698], [3.19, 0.153, 18.324], [2.926, 8.793, 22.455], [8.211, 7.034, 20.504], [7.727, 1.984, 15.257], [6.954, 8.82, 18.904], [8.794, 0.368, 15.133], [8.214, 3.535, 20.505], [9.778, 0.24, 17.094], [4.218, 3.536, 22.086], [6.802, 5.288, 20.989], [4.032, 8.008, 17.148], [0.776, 1.822, 16.803], [5.686, 7.037, 20.696], [0.119, 1.785, 22.506], [0.119, 8.787, 22.508], [6.019, 1.621, 16.811], [9.906, 3.104, 17.582], [8.151, 3.762, 18.334], [7.378, 1.719, 18.648], [1.71, 5.171, 18.882], [2.965, 0.036, 20.497], [5.366, 8.784, 22.511], [1.963, 8.864, 18.823], [9.47, 3.535, 22.086], [10.028, 10.383, 13.044], [1.552, 5.29, 20.984], [10.342, 1.798, 15.035], [6.731, 3.757, 16.905], [0.888, 2.051, 12.041], [1.556, 1.788, 20.982], [0.434, 7.039, 20.693], [7.001, 5.359, 18.968], [6.806, 1.786, 20.991], [1.843, 1.72, 18.802], [6.818, 7.212, 16.684], [5.422, 8.775, 16.033], [7.965, 7.045, 18.35], [5.69, 3.537, 20.699], [9.48, 8.553, 18.401], [1.555, 8.788, 20.981], [0.439, 0.037, 20.692], [0.117, 5.287, 22.508], [5.364, 5.287, 22.512], [1.328, 6.976, 17.047], [3.205, 3.614, 18.382], [9.468, 7.036, 22.085], [8.216, 0.03, 20.505], [4.448, 2.055, 18.245], [9.827, 8.329, 15.569], [7.242, 10.269, 16.551], [8.234, 10.282, 18.395], [2.963, 3.538, 20.502], [9.473, 0.034, 22.085], [8.177, 5.288, 22.459], [8.179, 1.788, 22.46], [0.531, 8.831, 17.134], [2.923, 5.292, 22.455], [4.899, 10.364, 17.294], [0.243, 4.71, 15.067], [6.804, 8.786, 20.989], [2.959, 7.045, 20.499], [0.438, 3.538, 20.693], [2.927, 1.789, 22.454], [4.215, 7.038, 22.084], [5.367, 1.786, 22.511], [2.94, 6.87, 18.298], [1.848, 10.492, 16.799], [8.177, 8.785, 22.462], [6.295, 5.402, 15.634], [5.227, 6.942, 14.664], [0.536, 5.018, 17.061], [2.896, 5.821, 14.546], [9.199, 5.559, 17.734], [4.144, 5.284, 17.898], [2.966, 3.045, 13.947], [9.163, 7.033, 14.467], [7.772, 9.722, 13.831], [1.837, 4.477, 13.981], [9.118, 3.526, 14.514]]}, "structure_after_r2SCAN": {"cell_angstrom": [10.5, 10.5, 28.0], "elements": "O Si Si Si O O O Si O O O Si Si O Si O Si Si Si O Si O O Si O O O Si Si O O O O O Si O O Si O O Si O O O O Si O O Si O O O O Si O Si O O O Si Si O O Si O O O O O O O O Hf O O Hf O O O O Hf O O Hf Hf O Hf O O O Hf O Hf O O O O O Hf O Hf O O O Hf O O Hf O O Hf Hf O O Hf O O O O Hf Hf O O O O Hf O Hf O O Hf O O O Hf O O O Hf O Hf O O Hf O Sc O O O O Ga O Ga Sc", "tags": "1110001111100100011011100101100111000101100000110010101100000111001000012121221112122112221111122121211122121111212222112211112222121122222211211111111111", "positions_angstrom": [[5.516, 4.272, 14.281], [4.113, 6.672, 13.489], [6.303, 7.472, 9.472], [1.159, 3.825, 6.277], [6.919, 7.622, 6.293], [6.469, 1.469, 6.514], [9.803, 0.941, 10.182], [0.225, 3.538, 11.641], [9.386, 7.615, 12.729], [8.31, 9.539, 11.096], [5.593, 8.772, 10.144], [8.874, 3.632, 6.602], [10.361, 4.846, 8.778], [4.822, 2.091, 15.367], [3.841, 4.795, 6.081], [1.033, 4.197, 7.864], [7.846, 0.888, 7.192], [8.268, 0.502, 10.314], [4.667, 10.118, 10.206], [4.77, 3.497, 5.682], [6.041, 2.102, 11.396], [10.319, 3.95, 10.118], [4.709, 9.779, 14.271], [8.081, 8.376, 7.176], [1.217, 0.791, 8.514], [9.387, 3.572, 12.55], [1.856, 8.238, 7.694], [3.588, 9.616, 13.118], [0.484, 10.479, 9.66], [8.982, 2.022, 6.896], [10.392, 9.069, 9.146], [5.27, 1.991, 12.807], [6.369, 6.245, 10.542], [8.195, 5.485, 14.709], [2.26, 1.358, 7.411], [3.602, 4.779, 7.68], [3.718, 9.927, 8.904], [8.874, 9.125, 12.564], [2.317, 4.683, 5.488], [7.536, 1.474, 11.374], [4.628, 2.923, 13.992], [7.567, 8.204, 8.736], [1.594, 2.268, 6.262], [10.159, 4.002, 5.651], [4.715, 6.122, 5.759], [6.066, 3.047, 6.565], [4.526, 5.739, 12.213], [5.312, 1.145, 10.242], [0.318, 7.854, 8.17], [0.245, 6.421, 8.944], [1.353, 10.168, 10.985], [8.157, 9.908, 6.635], [2.19, 10.471, 13.407], [4.162, 3.597, 8.622], [1.278, 4.671, 12.068], [5.341, 5.035, 10.997], [7.372, 3.883, 6.041], [3.384, 2.216, 8.223], [7.768, 0.681, 8.777], [3.17, 9.232, 7.528], [5.41, 7.195, 6.769], [4.172, 4.32, 10.071], [6.258, 3.71, 11.227], [1.046, 0.487, 12.354], [5.585, 6.609, 8.284], [2.811, 0.039, 6.635], [3.998, 10.098, 11.651], [9.612, 7.793, 7.049], [8.996, 4.578, 7.925], [4.389, 8.449, 6.837], [5.712, 3.369, 8.137], [3.349, 8.015, 12.992], [4.667, 0.151, 21.666], [2.26, 3.582, 16.358], [6.139, 0.152, 20.282], [3.534, 0.265, 17.92], [3.374, 8.908, 22.039], [8.659, 7.15, 20.087], [7.855, 2.025, 14.909], [7.391, 8.924, 18.514], [9.002, 0.463, 14.796], [8.663, 3.651, 20.088], [10.118, 0.315, 16.632], [4.667, 3.651, 21.669], [7.251, 5.404, 20.573], [4.555, 8.092, 16.849], [1.103, 1.908, 16.316], [6.134, 7.152, 20.279], [0.568, 1.901, 22.09], [0.568, 8.902, 22.092], [6.321, 1.723, 16.53], [10.182, 3.198, 17.032], [8.53, 3.872, 17.961], [7.77, 1.818, 18.303], [2.22, 5.256, 18.468], [3.414, 0.152, 20.081], [5.815, 8.9, 22.095], [2.398, 8.961, 18.42], [9.919, 3.651, 21.67], [10.083, 10.328, 12.961], [2.001, 5.406, 20.568], [10.538, 1.939, 14.652], [7.037, 3.772, 16.638], [0.923, 2.048, 11.96], [2.004, 1.903, 20.566], [0.883, 7.154, 20.277], [7.393, 5.512, 18.534], [7.254, 1.901, 20.575], [2.205, 1.87, 18.367], [7.179, 7.334, 16.35], [5.872, 8.916, 15.639], [8.42, 7.176, 17.919], [6.139, 3.652, 20.282], [9.928, 8.706, 18.097], [2.003, 8.904, 20.565], [0.888, 0.153, 20.276], [0.566, 5.403, 22.092], [5.812, 5.403, 22.095], [1.794, 7.082, 16.704], [3.576, 3.687, 17.905], [9.917, 7.152, 21.669], [8.665, 0.145, 20.089], [4.823, 2.131, 18.033], [10.142, 8.105, 15.413], [7.564, 10.371, 16.257], [8.644, 10.39, 18.019], [3.412, 3.654, 20.085], [9.922, 0.149, 21.668], [8.625, 5.404, 22.043], [8.628, 1.904, 22.044], [0.894, 8.891, 16.734], [3.372, 5.408, 22.038], [5.247, 10.457, 16.952], [0.319, 5.142, 14.703], [7.252, 8.902, 20.572], [3.407, 7.161, 20.083], [0.886, 3.654, 20.277], [3.375, 1.904, 22.038], [4.664, 7.153, 21.667], [5.816, 1.901, 22.095], [3.407, 6.989, 17.885], [2.179, 10.593, 16.402], [8.625, 8.901, 22.045], [6.32, 5.496, 15.582], [5.422, 7.057, 14.438], [0.934, 5.183, 16.692], [3.055, 5.904, 14.418], [9.682, 5.643, 17.526], [4.599, 5.319, 17.238], [3.065, 3.138, 13.732], [9.61, 6.696, 14.307], [7.886, 9.556, 13.792], [2.025, 4.631, 13.678], [9.145, 3.631, 14.399]]}, "run_times": ["melt and quench of 2 cells with the learned potential PET-MAD, 64 runs (154 atoms): 1,962 to 5,348 s each on 4 vCPUs (AMD EPYC, Intel Xeon).", "r²SCAN relaxation, 128 runs (154 atoms): 89 to 797 s each on 16 vCPUs (AMD EPYC, Intel Xeon).", "HSE06 single point, 4 runs (154 atoms): 390 to 873 s each on 16 vCPUs (AMD EPYC, Intel Xeon)."]}